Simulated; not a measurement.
{"material": "In(101) on Li-ended LiAlO₂(101) (γ-LiAlO₂ structure)", "family": "metal films on oxides and halides", "design": {"metal": "In(101)", "substrate": "LiAlO2(101):Li"}, "interface": "In(101) on Li-ended LiAlO₂(101) (γ-LiAlO₂ structure)", "metal_structure": "body-centred tetragonal", "model": "A clean film on a clean face, at 0 K. It is strained to a common cell with at least six of its atoms to a layer, and never to a smaller one or a multiple of that, even where the two lattices match, so it usually meets the face at many different sites. The work of adhesion is the work to part them, or twice the metal's surface energy if that is less. The contact angle follows from it by the Young–Dupré equation.", "method": "r²SCAN+rVV10 with PAW at 450 eV, in the DFT code. The learned potential PET-MAD searched for the face's reconstruction and the film's placing, and DFT relaxed the lowest that it found, with the ceramic's lower half held and the film's outer layers rigid. There is no dipole correction. Each material's crystal and surface energy, and an insulator's band edges, were calculated once beforehand, and aren't among this design's timed runs.", "check_against_measurements": {"summary": "The work of adhesion was compared with published wetting, mostly read at second hand (Harding 1970, Ogino 1973, Li 1992, Gladkikh 2015, and others). Nearly all is of liquid drops, whose works were divided by 0.78, the median ratio of the liquids' measured tensions to the calculated surface energies. On 46 pairs, changes were 0.73 J/m² off, against 0.84 for predicting none, but changes of substrate alone were no better than predicting none, and Fe, Co and Ni on silica came out about 1 J/m² too low. So the least change is supported only for a change of metal. A single contact angle, fitted to all pairs, does better, at 0.60. Pairs that reacted in the laboratory were left out, though some are allowed here, such as Ti on MgO. The angle was not scored, and the height and the barrier are unchecked. Three pairs that were found later, on Y₂O₃ and BaTiO₃, were missed by 0.4 to 0.6 J/m², and leave those figures nearly as they are. Only 16 of the listed crystals were compared, so the rest are unchecked, as are films of Sb, Bi and compounds.", "properties": {"work of adhesion": {"bar": "missed, with an error in a change of 0.73 J/m² where at most 0.45 was allowed, and 73% of signs right where 80% were needed", "least_change_taken_as_resolved": "0.8 J/m²"}}, "failed": {"a work of adhesion's change between two substrates": "an error in a change of 0.68 J/m², against a bar of 0.45 and 0.60 for predicting no change"}}, "warnings": ["This face's ending names its highest atoms, or an ionic crystal's highest cation, which needn't make up its whole outer plane."], "caution": "Some of these results are doubtful; see the notes after them.", "work_of_adhesion_J_per_m2": 0.54, "work_to_part_J_per_m2": 0.54, "work_to_part_before_sides_relax_J_per_m2": 0.74, "work_to_part_by_PET_MAD_J_per_m2": 0.31, "given_back_as_sides_relax_J_per_m2": {"film": 0.1, "ceramic": 0.09}, "contact_angle_degrees": 87, "metal_surface_energy_J_per_m2": 0.52, "ceramic_surface_energy_mean_of_both_faces_J_per_m2": 1.73, "first_layer_above_highest_ceramic_atom_angstrom": 1.89, "first_layer_to_nearest_ceramic_atom": {"In–O": {"least_angstrom": 2.3, "mean_angstrom": 3.36, "film_atoms": 9, "film_atoms_near_the_least": 3, "near_means_within_angstrom": 0.35}, "In–Al": {"least_angstrom": 3.59, "mean_angstrom": 4.41, "film_atoms": 9, "film_atoms_near_the_least": 3, "near_means_within_angstrom": 0.35}, "In–Li": {"least_angstrom": 2.87, "mean_angstrom": 3.08, "film_atoms": 9, "film_atoms_near_the_least": 6, "near_means_within_angstrom": 0.35}}, "in_the_top_angstrom_of_a_cell_of_the_bare_face": "2 Li and 2 O", "area_angstrom2": 83.1, "film_principal_strains": [0.0285, -0.0548], "angle_as_laid_between_film_shortest_in_plane_bond_and_face_shortest_repeat_degrees": 57.5, "k_mesh": [3, 3, 1], "electron_barrier_with_HSE06_edges_eV": 2.26, "ceramic_HSE06_gap_on_its_mesh_eV": 6.59, "barrier_range_over_the_middle_atoms_eV": 0.53, "barrier_definition": "The bulk's HSE06 conduction edge, lined up on the electrostatic potential at the slab's middle atoms, less the slab's r²SCAN+rVV10 Fermi level. The range is the span of those atoms' line-ups. That span is between single sites of a thin, relaxed slab, and isn't the mean's error. In 173 test designs the innermost atoms alone moved the mean by at most about 0.25 eV.", "bulk_HSE06_and_r2SCAN_edges_seconds_on_16_CPUs": 29, "crystals": ["LiAlO₂ is indexed in P41212, with a = 5.143 Å, c = 6.233 Å, as DFT relaxed it. It started from the Crystallography Open Database's entry 4002659, which PET-MAD relaxed first."], "structure_relaxed_by_PET_MAD": {"cell_angstrom": [[-8.081, 5.143, 0.0], [-8.081, -5.143, 0.0], [0.0, 0.0, 33.055]], "elements": ["O", "O", "Al", "Al", "O", "O", "O", "O", "Al", "Al", "Al", "Al", "O", "O", "O", "O", "Al", "Al", "O", "O", "Li", "Li", "O", "O", "Li", "Li", "Li", "Li", "O", "O", "Li", "Li", "O", "O", "Al", "Al", "O", "O", "O", "O", "Al", "Al", "Al", "Al", "O", "O", "O", "O", "Al", "Al", "O", "O", "Li", "Li", "O", "O", "Li", "Li", "Li", "Li", "O", "O", "Li", "Li", "O", "O", "Al", "Al", "O", "O", "O", "O", "Al", "Al", "Al", "Al", "O", "O", "O", "O", "Al", "Al", "O", "O", "Li", "Li", "O", "O", "Li", "Li", "Li", "Li", "O", "O", "Li", "Li", "In", "In", "In", "In", "In", "In", "In", "In", "In", "In", "In", "In", "In", "In", "In", "In", "In", "In", "In", "In", "In", "In", "In", "In", "In", "In", "In", "In", "In", "In", "In", "In", "In", "In", "In", "In"], "positions_angstrom": [[-4.962, 1.299, 5.5], [-13.043, 1.299, 5.5], [-6.441, 0.74, 6.029], [-14.522, 0.74, 6.029], [-7.016, 4.312, 5.919], [-7.016, -0.831, 5.919], [-2.26, 0.896, 6.5], [-10.341, 0.896, 6.5], [-10.308, -0.763, 6.811], [-2.227, -0.763, 6.811], [-3.824, 1.706, 6.714], [-11.905, 1.706, 6.714], [-11.701, -1.706, 6.876], [-3.62, -1.706, 6.876], [-7.287, 1.692, 7.191], [-7.287, -3.451, 7.191], [-7.358, 3.442, 7.348], [-7.358, -1.701, 7.348], [-9.054, -1.447, 7.739], [-9.054, 3.696, 7.739], [-9.127, -3.544, 7.747], [-9.127, 1.598, 7.747], [-4.386, 1.087, 8.312], [-12.467, 1.087, 8.312], [-12.678, -0.965, 8.351], [-4.598, -0.965, 8.351], [-6.155, 1.641, 8.861], [-6.155, -3.502, 8.861], [-6.369, 3.68, 8.8], [-6.369, -1.463, 8.8], [-9.802, -1.612, 9.482], [-9.802, 3.531, 9.482], [-9.837, -3.651, 9.534], [-9.837, 1.491, 9.534], [-3.392, 0.911, 9.764], [-11.473, 0.911, 9.764], [-11.474, -0.849, 9.971], [-3.394, -0.849, 9.971], [-7.113, 0.866, 10.343], [-7.113, -4.277, 10.343], [-6.919, 4.253, 10.374], [-6.919, -0.89, 10.374], [-8.608, -3.472, 10.778], [-8.608, 1.671, 10.778], [-8.402, -1.718, 10.824], [-8.402, 3.424, 10.824], [-4.084, 1.718, 11.161], [-12.164, 1.718, 11.161], [-12.158, -1.671, 11.372], [-4.077, -1.671, 11.372], [-13.783, -1.071, 11.638], [-5.703, -1.075, 11.648], [-5.731, 0.95, 11.781], [-13.815, 0.971, 11.818], [-9.146, -4.065, 12.364], [-9.18, 1.085, 12.34], [-9.341, -0.97, 12.343], [-9.334, 4.187, 12.347], [-2.891, 1.611, 12.781], [-10.984, 1.592, 12.813], [-11.151, -1.476, 12.805], [-3.062, -1.494, 12.81], [-6.527, 3.449, 13.197], [-6.481, -1.598, 13.323], [-6.534, 1.504, 13.43], [-6.494, -3.603, 13.521], [-8.122, -4.207, 13.789], [-8.144, 0.878, 13.747], [-8.131, -0.875, 13.958], [-8.013, 4.316, 14.062], [-3.824, 0.872, 14.313], [-11.913, 0.865, 14.414], [-11.684, -0.906, 14.382], [-3.581, -0.89, 14.376], [-5.333, 1.68, 14.723], [-13.391, 1.723, 14.836], [-13.201, -1.702, 14.777], [-5.074, -1.673, 14.888], [-8.815, -3.44, 15.238], [-8.855, 1.677, 15.167], [-8.795, -1.656, 15.41], [-8.818, 3.433, 15.411], [-10.43, -1.077, 15.585], [-2.309, -0.989, 15.567], [-2.445, 0.984, 15.694], [-10.478, 0.859, 15.765], [-5.965, 1.185, 16.246], [-14.148, 1.087, 16.294], [-14.508, -0.617, 15.479], [-5.907, -0.605, 16.226], [-6.019, 2.799, 17.078], [-6.653, -2.582, 17.277], [-7.704, 3.824, 16.727], [-7.733, -1.164, 16.736], [-7.929, -4.526, 16.709], [-7.738, 0.854, 16.596], [-16.586, 4.163, 18.916], [-13.102, 3.376, 19.524], [-14.326, 6.346, 19.632], [-18.425, 6.588, 19.254], [-10.777, 5.288, 19.26], [-19.625, 3.087, 19.143], [-16.254, 8.695, 18.95], [-15.89, 1.359, 19.768], [-21.274, 5.556, 18.431], [-16.834, 6.361, 22.048], [-14.223, 4.611, 22.222], [-14.246, 8.268, 22.116], [-11.36, 3.004, 22.024], [-11.614, 6.477, 22.104], [-19.532, 4.678, 21.851], [-8.859, 4.764, 22.175], [-16.95, 2.995, 22.206], [-14.015, 1.255, 22.128], [-18.017, 4.692, 24.856], [-15.323, 2.978, 24.856], [-15.323, 6.407, 24.856], [-12.63, 1.264, 24.856], [-12.63, 4.692, 24.856], [-20.71, 2.978, 24.856], [-9.936, 2.978, 24.856], [-18.017, 1.264, 24.856], [-15.323, -0.45, 24.856], [-16.134, 4.859, 27.555], [-13.44, 3.145, 27.555], [-13.44, 6.573, 27.555], [-18.828, 6.573, 27.555], [-10.747, 4.859, 27.555], [-18.828, 3.145, 27.555], [-16.134, 8.288, 27.555], [-16.134, 1.431, 27.555], [-21.521, 4.859, 27.555]]}, "structure_relaxed_by_DFT": {"cell_angstrom": [[-8.081, 5.143, 0.0], [-8.081, -5.143, 0.0], [0.0, 0.0, 33.055]], "elements": ["O", "O", "Al", "Al", "O", "O", "O", "O", "Al", "Al", "Al", "Al", "O", "O", "O", "O", "Al", "Al", "O", "O", "Li", "Li", "O", "O", "Li", "Li", "Li", "Li", "O", "O", "Li", "Li", "O", "O", "Al", "Al", "O", "O", "O", "O", "Al", "Al", "Al", "Al", "O", "O", "O", "O", "Al", "Al", "O", "O", "Li", "Li", "O", "O", "Li", "Li", "Li", "Li", "O", "O", "Li", "Li", "O", "O", "Al", "Al", "O", "O", "O", "O", "Al", "Al", "Al", "Al", "O", "O", "O", "O", "Al", "Al", "O", "O", "Li", "Li", "O", "O", "Li", "Li", "Li", "Li", "O", "O", "Li", "Li", "In", "In", "In", "In", "In", "In", "In", "In", "In", "In", "In", "In", "In", "In", "In", "In", "In", "In", "In", "In", "In", "In", "In", "In", "In", "In", "In", "In", "In", "In", "In", "In", "In", "In", "In", "In"], "positions_angstrom": [[-4.962, 1.299, 5.5], [-13.043, 1.299, 5.5], [-6.441, 0.74, 6.029], [-14.522, 0.74, 6.029], [-7.016, 4.312, 5.919], [-7.016, -0.831, 5.919], [-2.26, 0.896, 6.5], [-10.341, 0.896, 6.5], [-10.308, -0.763, 6.811], [-2.227, -0.763, 6.811], [-3.824, 1.706, 6.714], [-11.905, 1.706, 6.714], [-11.701, -1.706, 6.876], [-3.62, -1.706, 6.876], [-7.287, 1.692, 7.191], [-7.287, -3.451, 7.191], [-7.358, 3.442, 7.348], [-7.358, -1.701, 7.348], [-9.054, -1.447, 7.739], [-9.054, 3.696, 7.739], [-9.127, -3.544, 7.747], [-9.127, 1.598, 7.747], [-4.386, 1.087, 8.312], [-12.467, 1.087, 8.312], [-12.678, -0.965, 8.351], [-4.598, -0.965, 8.351], [-6.155, 1.641, 8.861], [-6.155, -3.502, 8.861], [-6.369, 3.68, 8.8], [-6.369, -1.463, 8.8], [-9.802, -1.612, 9.482], [-9.802, 3.531, 9.482], [-9.837, -3.651, 9.534], [-9.837, 1.491, 9.534], [-3.392, 0.911, 9.764], [-11.473, 0.911, 9.764], [-11.474, -0.849, 9.971], [-3.394, -0.849, 9.971], [-7.113, 0.866, 10.343], [-7.113, -4.277, 10.343], [-6.919, 4.253, 10.374], [-6.919, -0.89, 10.374], [-8.608, -3.472, 10.778], [-8.608, 1.671, 10.778], [-8.402, -1.718, 10.824], [-8.402, 3.424, 10.824], [-4.084, 1.718, 11.161], [-12.164, 1.718, 11.161], [-12.158, -1.671, 11.372], [-4.077, -1.671, 11.372], [-13.781, -1.069, 11.627], [-5.701, -1.072, 11.637], [-5.726, 0.947, 11.797], [-13.812, 0.97, 11.83], [-9.145, -4.071, 12.359], [-9.181, 1.081, 12.334], [-9.333, -0.972, 12.358], [-9.321, 4.179, 12.374], [-2.882, 1.618, 12.8], [-10.979, 1.603, 12.827], [-11.139, -1.472, 12.791], [-3.059, -1.493, 12.803], [-6.501, 3.462, 13.219], [-6.478, -1.593, 13.328], [-6.536, 1.504, 13.42], [-6.5, -3.595, 13.501], [-8.121, -4.208, 13.794], [-8.144, 0.88, 13.749], [-8.133, -0.877, 13.954], [-8.012, 4.315, 14.066], [-3.826, 0.874, 14.309], [-11.918, 0.873, 14.396], [-11.679, -0.898, 14.37], [-3.581, -0.887, 14.374], [-5.336, 1.685, 14.724], [-13.4, 1.724, 14.823], [-13.2, -1.698, 14.72], [-5.08, -1.671, 14.86], [-8.82, -3.44, 15.234], [-8.862, 1.674, 15.163], [-8.799, -1.656, 15.413], [-8.816, 3.428, 15.419], [-10.43, -1.069, 15.572], [-2.307, -0.993, 15.558], [-2.449, 0.976, 15.715], [-10.494, 0.869, 15.773], [-5.983, 1.183, 16.231], [-14.157, 1.09, 16.277], [-14.476, -0.648, 15.536], [-5.91, -0.612, 16.225], [-6.065, 2.723, 17.198], [-6.668, -2.588, 17.288], [-7.707, 3.807, 16.74], [-7.735, -1.168, 16.736], [-7.935, -4.536, 16.713], [-7.757, 0.833, 16.599], [-16.59, 4.157, 18.928], [-13.016, 3.358, 19.473], [-14.338, 6.317, 19.696], [-18.455, 6.563, 19.191], [-10.798, 5.356, 19.148], [-19.596, 3.143, 19.044], [-16.322, 8.676, 18.962], [-15.833, 1.338, 19.744], [-21.282, 5.551, 18.395], [-16.792, 6.365, 22.026], [-14.206, 4.552, 22.202], [-14.227, 8.282, 22.131], [-11.309, 2.996, 21.985], [-11.622, 6.495, 22.018], [-19.488, 4.678, 21.792], [-8.84, 4.781, 22.111], [-16.946, 2.997, 22.168], [-13.963, 1.232, 22.082], [-18.032, 4.696, 24.809], [-15.338, 2.982, 24.809], [-15.338, 6.41, 24.809], [-12.644, 1.268, 24.809], [-12.644, 4.696, 24.809], [-20.725, 2.982, 24.809], [-9.951, 2.982, 24.809], [-18.032, 1.268, 24.809], [-15.338, -0.447, 24.809], [-16.149, 4.863, 27.508], [-13.455, 3.148, 27.508], [-13.455, 6.577, 27.508], [-18.842, 6.577, 27.508], [-10.762, 4.863, 27.508], [-18.842, 3.148, 27.508], [-16.149, 8.291, 27.508], [-16.149, 1.434, 27.508], [-21.536, 4.863, 27.508]]}, "notes_on_the_results": {"warnings": ["The first layer's atoms have moved sideways against one another by 0.6 Å in rms, so that layer has turned or rearranged under the rest of the film, and the results are for that structure. In PET-MAD this placing takes 0.31 J/m² to part, against a median of 0.31 for all 16."]}, "run_times": ["search of a film's placings with PET-MAD (132 atoms): 214 s on 16 vCPUs (AMD EPYC).", "r²SCAN+rVV10 relaxation of a slab, 5 runs (36 to 132 atoms): 24 to 271 s each on 16 vCPUs (AMD EPYC).", "r²SCAN+rVV10 levels of a slab (132 atoms): 85 s on 16 vCPUs (AMD EPYC)."]}